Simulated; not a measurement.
{"formula": "SrZn2Cl6", "space_group": "C2/c", "property": "band gap", "method": {"name": "HSE06, without phonons or spin–orbit coupling, but for the values that name the coupling", "program": "dft"}, "notes": ["Coordinates of k are in the reciprocal axes of the conventional cell."], "caution": "The crystal's structure or ground state is in some doubt; see the notes after the results.", "values": {"band_gap_eV": 5.61, "gap_type": "indirect", "valence_top_at": "zone-boundary point k = (1, 0, 0)", "conduction_bottom_at": "Γ", "least_direct_gap_eV": 5.7, "least_direct_gap_at": "Γ", "band_gap_with_spin_orbit_eV": 5.6}, "structure": {"cell": {"a": 13.235, "b": 10.914, "c": 6.802, "beta": 109.98}, "sites": [["Sr", "4e", 0, 0.1617, 0.25], ["Zn", "8f", 0.1968, 0.4293, 0.2148], ["Cl", "8f", 0.1232, 0.0533, 0.6544], ["Cl", "8f", 0.1208, 0.2715, 0.0167], ["Cl", "8f", 0.1398, 0.4001, 0.4998]], "relaxed_in": "r²SCAN+rVV10", "starting_structure": "a calculated one from the Alexandria database"}, "ground_state": {"method": "r²SCAN+rVV10", "program": "dft", "energy_above_hull_meV_per_atom": 49, "band_gap_eV": 4.69, "magnetic_order": "none"}, "notes_on_the_results": {"notes": ["The gap with spin–orbit coupling is HSE06's, less the 0.01 eV that the coupling takes from the gap in r²SCAN on this structure.", "The remaining notes are on the crystal's structure and ground state.", "The crystal's relaxation moved far from the starting structure."], "on_the_method": {"known_error": "In our tests on ten ionic halides to which it gave 4 to 6 eV, HSE06 was 1.1 to 2.6 eV narrower than the measured band gap."}}, "run_times": {"this_property": ["HSE06 single point with band energies (18 atoms, 12 k-points, bands at 3 k-points): 21 s on 16 vCPUs (Intel Xeon).", "r²SCAN single point (18 atoms, 30 k-points): 21 s on 4 vCPUs (Intel Xeon).", "r²SCAN single point (18 atoms, 96 k-points): 20 s on 16 vCPUs (Intel Xeon).", "r²SCAN single point with band energies (18 atoms, 30 k-points, bands at 67 k-points): 14 s on 16 vCPUs (Intel Xeon).", "r²SCAN single point with band energies (18 atoms, 30 k-points, bands at 10 k-points): 22 s on 4 vCPUs (Intel Xeon).", "r²SCAN+SOC single point with band energies (18 atoms, 30 k-points, with a search for the band edges over many further k-points): 42 s on 16 vCPUs (Intel Xeon).", "Together these used 29 vCPU-minutes.", "Of these, the runs added for a study of the band edges with spin–orbit coupling (methods run: r²SCAN, r²SCAN+SOC) used 23 vCPU-minutes.", "A calculation may also rest on runs that weren't added for it."]}}